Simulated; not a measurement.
{"formula": "Fe4CoSi", "space_group": "P4/mmm", "property": "Bader charges", "method": {"name": "r²SCAN, with Bader's analysis of the density", "program": "our DFT code", "known_error": "In our tests on over 100 crystals, our DFT code's and VASP's mean charges of an element differed by 0.01 e in the median, and by about 0.3 e at most, in perchlorates, where our DFT code's match a calculation with all the electrons."}, "notes": ["Sites are numbered by element in the order of the structure's list, and are given only where an element's atoms differ by 0.05 e or more.", "A Bader charge is not an oxidation state: in a salt it's usually smaller, and in an alloy it also counts how the atoms share the space.", "Our own script averages the atoms' charges, and gives any maximum of the density on a bond between two like atoms of a non-metal or metalloid to those atoms.", "Electrons between the atoms, as in an electride, count as an atom's unless the density has a maximum there.", "The remaining notes are on the crystal's structure and ground state.", "r²SCAN puts the magnetic metals Cr, Fe and Co too low in energy beside many of their compounds, so one that has been made can seem unstable, most of all where that element is among its competing phases.", "r²SCAN can give a metal moments that are too large, or that the real one lacks, and can choose the wrong order."], "caution": "The crystal's structure or ground state is in some doubt; see the notes after the results.", "structure": {"cell": {"a": 2.846, "c": 8.261}, "sites": [["Fe", "2g", 0, 0, 0.3391], ["Fe", "2h", 0.5, 0.5, 0.1703], ["Co", "1a", 0, 0, 0], ["Si", "1d", 0.5, 0.5, 0.5]], "relaxed_in": "r²SCAN", "starting_structure": "a calculated one from the Alexandria database"}, "values": {"mean_charges_e": {"Fe": 0.04, "Co": -0.24, "Si": 0.07}, "charges_of_unlike_sites_e": {"Fe1": -0.15, "Fe2": 0.24}, "mean_basin_volumes_Å3": {"Fe": 10.9, "Co": 11.8, "Si": 11.5}}, "ground_state": {"method": "r²SCAN", "program": "our DFT code", "energy_above_hull_meV_per_atom": 69, "magnetic_order": "antiferromagnetic"}, "notes_on_the_results": {"notes": ["The remaining notes are on the crystal's structure and ground state.", "Against the structure on which the magnetic orders were first compared, the lowest one's relaxation strains the crystal by up to 2.4%."]}, "run_times": {"this_property": ["Our DFT code, r²SCAN single point with Bader charges (12 atoms, 676 k-points, spin-polarised): 38 s on 16 vCPUs (AMD EPYC)."]}}